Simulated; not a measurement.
{"formula": "AuTeSe4", "space_group": "C2/m", "property": "optical response and colour of a metal", "method": {"name": "r²SCAN+rVV10", "program": "dft", "known_error": "In our tests on 21 metals, its reflectance near 633 nm missed the measured one by 4 percentage points in the median, but by 19 to 28 in copper, TiN and AuAl₂, and in an earlier test by 38 in VN."}, "notes": ["The spectrum is that of independent particles, without local fields or spin–orbit coupling. The free electrons' damping isn't calculated, but taken as 0.1 eV. The transitions between bands are smeared by 0.1 eV, and their lifetimes, which would smooth peaks and dips, are left out.", "A reflectance is a flat surface's at normal incidence, and the colour is that of its mirror reflection in daylight. They and ε are means over polarisations. The film is free-standing and has that mean ε, and the sunlight is AM1.5G. The sphere is far smaller than the wavelength, and a value for a range is a mean over photon energy.", "Local fields would change ε most for light polarised perpendicular to its layers.", "The lowest plasmon is taken as the first energy at which ε₁ rises through zero with an ε₂ under 2, or under 5 if that zero is sharp. The strongest peak of energy loss can lie far higher. Over 8 eV ε₁ often grazes zero, so the plasmon can be many eV wide, and another zero could have counted. Its energy hasn't been tested against measurement."], "values": {"unscreened_plasma_energy_of_free_electrons_eV": 2.69, "least_unscreened_plasma_energy_over_polarisations_eV": 2.05, "polarisation_of_plasmon_and_onset": "in the direction in which the crystal conducts best", "lowest_plasmon_eV": 18.06, "interband_onset_eV": null, "reflectance_percent": {"450 nm": 56, "550 nm": 52, "633 nm": 47, "650 nm": 47}, "permittivity_at_633_nm": {"ε1": 11, "ε2": 17}, "interband_ε2": {"0.5 eV": 11, "0.75 eV": 22, "1 eV": 27, "1.25 eV": 19, "1.5 eV": 16, "2 eV": 17, "3 eV": 15, "5 eV": 5.9}, "colour_CIELAB": {"L*": 77, "a*": -2, "b*": -5, "C*": 5}, "sunlight_absorbed_by_an_opaque_piece_percent": 50, "daylight_through_a_10_nm_film_percent": 20, "width_of_hyperbolic_range_eV": 0.0, "absorption_of_a_small_sphere_in_water_um2_per_um3": {"400 to 700 nm": 12, "700 to 1350 nm": 4.3}, "mean_interband_ε2_from_800_to_2500_nm": 21}, "structure": {"cell": {"a": 12.603, "b": 3.845, "c": 7.713, "beta": 124.34}, "sites": [["Au", "2a", 0, 0, 0], ["Te", "2d", 0, 0.5, 0.5], ["Se", "4i", 0.1712, 0, 0.7929], ["Se", "4i", 0.3497, 0, 0.7586]], "relaxed_in": "r²SCAN+rVV10", "starting_structure": "a calculated one from the Alexandria database"}, "ground_state": {"method": "r²SCAN+rVV10", "program": "dft", "energy_above_hull_meV_per_atom": 104, "magnetic_order": "none"}, "notes_on_the_results": {"notes": ["The free electrons' plasma energy is 2.69 eV (3.1 nearly perpendicular to the bc plane, 2.8 along b and 2.1 at 6° from c). The plasmon is given for light polarised in the direction in which the crystal conducts best. That polarisation's ε₁ first rises through zero at 0.44 eV, but with an ε₂ of 22 that is too damped to count as a plasmon. The lowest zero that is sharp, or has little loss, is the plasmon at 18.06 eV.", "Up to 8 eV, the mean ε₂ of the transitions between bands has local peaks of 27 at 1.0 eV and 25 at 2.5 eV. For light polarised in the direction in which the crystal conducts best, the ε₂ of the transitions between bands is already over 1 at 0.3 eV, the lowest energy that is looked at, so no onset is given. A clear window, in which it stays under 1 just above the plasmon, is looked for only where the plasmon lies under 5 eV.", "At 633 nm, depending on the polarisation, the reflectance runs from 44 to 50%, a contrast of 6 points.", "The absorption of a small sphere of it in water has no strong, clear peak between 0.5 and 5 eV, but rises to 75 μm² per μm³ by 5 eV. The sphere's plasmon needs ε₁ near −3.5 and a small ε₂.", "From 5.29 eV to 8 eV, the highest that is looked at, ε₁ is negative for one polarisation and positive for another, and that is the widest of several such stretches. But to count as hyperbolic it has to be larger in size than ε₂ in both, and no such range is 0.05 eV wide. Within that stretch it comes nearest at 6.02 eV, where ε is −2.8 + 4.7i nearly perpendicular to the bc plane and 1.6 + 2.7i at 7° from c."]}, "run_times": {"this_property": ["r²SCAN+rVV10 single point with independent-particle optics (6 atoms, 432 k-points, 216-point k-mesh for the optics, 93 bands, k·p interpolation between the k-points): 1.9 min on 4 vCPUs (Intel Xeon)."]}}